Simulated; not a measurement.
{"formula": "BiScSe", "space_group": "P4/nmm", "property": "Bader charges", "method": {"name": "r²SCAN+rVV10, with Bader's analysis of the density", "program": "our DFT code", "known_error": "In our tests on over 100 crystals, our DFT code's and VASP's mean charges of an element differed by 0.01 e in the median, and by about 0.3 e at most, in perchlorates, where our DFT code's match a calculation with all the electrons."}, "notes": ["A Bader charge is not an oxidation state: in a salt it's usually smaller, and in an alloy it also counts how the atoms share the space.", "Our own script averages the atoms' charges, and gives any maximum of the density on a bond between two like atoms of a non-metal or metalloid to those atoms.", "Electrons between the atoms, as in an electride, count as an atom's unless the density has a maximum there.", "The values leave out spin–orbit coupling."], "values": {"mean_charges_e": {"Bi": -0.15, "Sc": 1.61, "Se": -1.46}, "mean_basin_volumes_Å3": {"Bi": 32.5, "Sc": 11.8, "Se": 31.3}}, "structure": {"origin_choice": 2, "cell": {"a": 3.868, "c": 10.109}, "sites": [["Bi", "2c", 0.25, 0.25, 0.07], ["Sc", "2c", 0.25, 0.25, 0.3774], ["Se", "2c", 0.25, 0.25, 0.6441]], "relaxed_in": "r²SCAN+rVV10", "starting_structure": "a calculated one from the Alexandria database"}, "ground_state": {"method": "r²SCAN+rVV10", "program": "our DFT code", "energy_above_hull_meV_per_atom": 111, "magnetic_order": "none"}, "run_times": {"this_property": ["Our DFT code, r²SCAN+rVV10 single point with Bader charges (6 atoms, 588 k-points): 18 s on 4 vCPUs (AMD EPYC)."]}}